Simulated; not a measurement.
{"formula": "Co2MnSn", "space_group": "Fm-3m", "property": "shifts of the vibrations at Γ with pressure", "method": {"name": "harmonic modes at Γ, from force constants by displacements in r²SCAN, in cells with 2% less and more volume, with the shape and atoms relaxed, in the same magnetic order", "program": "The DFT code, with our own scripts for the modes and their slopes", "known_error": "In our only test on a metal, Sb, the slope was nearly twice the measured one, while in 14 insulators without moments, half of 62 measured slopes, all under 10 cm⁻¹ per GPa, were met within 0.4."}, "notes": ["A Grüneisen parameter is −d ln ν/d ln V, and a slope is that times the frequency over the bulk modulus, both at zero pressure and 0 K.", "In our tests, two codes' Grüneisen parameters differed by up to 0.15 for lines above 170 cm⁻¹, and mostly by up to 0.4 for those from 90 to 150, and none under 90 was compared.", "The k-points can move a metal's low modes far: in our tests a denser mesh raised one by half in one metal, and made a large imaginary one real in another.", "The values leave out spin–orbit coupling.", "The remaining notes are on the crystal's structure and ground state.", "A non-collinear magnetic order, of which none was calculated, may be lower.", "r²SCAN can give a metal moments that are too large, or that the real one lacks, and can choose the wrong order."], "caution": "Some of these results are doubtful; see the notes after them.", "structure": {"cell": {"a": 5.951}, "sites": [["Co", "8c", 0.25, 0.25, 0.25], ["Mn", "4a", 0, 0, 0], ["Sn", "4b", 0.5, 0.5, 0.5]], "relaxed_in": "r²SCAN", "starting_structure": "a measured one from the Crystallography Open Database"}, "values": {"highest_mode_slope_cm-1_per_GPa": 2.8, "highest_mode_gruneisen_parameter": 1.92, "least_gruneisen_parameter_of_modes_from_50_cm-1": 1.85, "modes": [{"frequency_cm-1": 210, "symmetry": "T1u", "allowed_in": "infrared", "gruneisen_parameter": 1.85, "slope_cm-1_per_GPa": 2.3, "kinetic_energy_and_motion": "Mn 56%, Sn 42%"}, {"frequency_cm-1": 221, "symmetry": "T2g", "allowed_in": "Raman", "gruneisen_parameter": 2.25, "slope_cm-1_per_GPa": 2.9, "kinetic_energy_and_motion": "Co 100%"}, {"frequency_cm-1": 249, "symmetry": "T1u", "allowed_in": "infrared", "gruneisen_parameter": 1.92, "slope_cm-1_per_GPa": 2.8, "kinetic_energy_and_motion": "Co 58%, Mn 25%, Sn 17%"}], "bulk_modulus_GPa": 172}, "ground_state": {"method": "r²SCAN", "program": "dft", "energy_above_hull_meV_per_atom": 0, "magnetic_order": "ferromagnetic"}, "notes_on_the_results": {"notes": ["If it's really a metal, free electrons largely hide the infrared lines.", "A separate calculation of its harmonic spectrum, by frozen waves, found no imaginary mode at its own wavevectors."]}, "run_times": {"this_property": ["r²SCAN relaxation in a fixed cell, 3 runs (4 atoms, 16×16×16 k-mesh, spin-polarised, 1 step): 10 to 28 s each on 16 vCPUs, summing to 62 s.", "r²SCAN finite-difference Γ-point phonons with their ground state, 3 runs (4 atoms, 16×16×16 k-mesh, spin-polarised): 61 s to 2.4 min each on 16 vCPUs, summing to 5.1 min.", "Together these used 98 vCPU-minutes."]}}